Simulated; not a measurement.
{"formula": "Gd2Ti2O7", "space_group": "C2/m", "property": "dielectric response", "method": {"name": "r²SCAN finite displacements for the vibrations and the Born charges, by forces and Berry phases, and HSE06 perturbation theory for the electronic permittivity, at 0 K, in its magnetic order", "program": "dft", "known_error": "In our tests of this method on magnetic insulators in which HSE06 gave a value, most of them with a U, the electronic permittivity was typically 5% from the measured one (12 crystals, whose mean errors reached 10%), and the static one typically 7% (15, many measured at room temperature, whose mean errors reached 21%)."}, "notes": ["Perturbation theory here doesn't take r²SCAN with spin, so the electronic permittivity is HSE06's, on the same structure.", "The indices and the reflectance, at normal incidence, hold well below the gap and above the vibrations, and the polarisability is by Clausius and Mossotti's relation. A single permittivity is a mean over directions, and the single index and the reflectance follow from the mean electronic permittivity. The principal indices are listed lowest first, and the birefringence is their spread.", "Tensors have x along a and y in the plane of a and b, and a Born tensor is that of the atom at its site's listed position, with a row for each direction of the field. An element's sites are numbered in the structure's order.", "The listed frequencies are harmonic, at Γ and transverse, with each degenerate set given once. Stability away from Γ wasn't calculated.", "The remaining notes are on the crystal's structure and ground state.", "In a wide-gap oxide of Ti, V, Nb, Ta, Mo or W, the gap in r²SCAN is typically 0 to 15% below the measured edge of absorption, by our tests.", "r²SCAN can choose the wrong magnetic order, or give one to a crystal that really has none."], "structure": {"cell": {"a": 6.938, "b": 9.421, "c": 5.216, "beta": 101.39}, "sites": [["Gd", "4g", 0, 0.3078, 0], ["Ti", "4i", 0.2406, 0, 0.4067], ["O", "2c", 0, 0, 0.5], ["O", "4i", 0.4159, 0, 0.7219], ["O", "8j", 0.2366, 0.1607, 0.2117]], "relaxed_in": "r²SCAN", "starting_structure": "a calculated one from the Alexandria database"}, "values": {"static_permittivity": 13.9, "electronic_permittivity": 3.67, "ionic_permittivity": 10.2, "refractive_index": 1.92, "principal_refractive_indices": [1.899, 1.902, 1.948], "birefringence": 0.049, "reflectance_below_the_gap": 0.099, "electronic_polarisability_Å3_per_formula_unit": 18.8, "static_permittivity_tensor": [[20.2, 0, -1.8], [0, 10.3, 0], [-1.8, 0, 11.2]], "electronic_permittivity_tensor": [[3.8, 0, -0.01], [0, 3.61, 0], [-0.01, 0, 3.62]], "born_charges_e": [{"site": "Gd", "mean": 4.13, "tensor": [[4.17, 0, 0.13], [0, 4.26, 0], [0.08, 0, 3.98]]}, {"site": "Ti", "mean": 4.52, "tensor": [[5.18, 0, -0.21], [0, 4.01, 0], [-0.17, 0, 4.36]]}, {"site": "O1", "mean": -2.56, "tensor": [[-5.58, 0, 1.28], [0, -0.87, 0], [1.4, 0, -1.25]]}, {"site": "O2", "mean": -2.51, "tensor": [[-2.15, 0, -1.16], [0, -1.94, 0], [-0.9, 0, -3.46]]}, {"site": "O3", "mean": -2.43, "tensor": [[-2.2, 0.05, 0.3], [0.26, -2.95, 1.5], [0.14, 1.55, -2.13]]}], "infrared_active_frequencies_cm-1": [93, 144, 158, 183, 214, 264, 266, 299, 369, 403, 526, 604, 626, 643, 850], "permittivity_that_each_adds": [2.39, 0.6, 0.3, 0.0, 1.81, 0.39, 0.71, 0.61, 0.11, 0.91, 0.06, 0.5, 0.95, 0.76, 0.11], "other_optical_frequencies_cm-1": [95, 120, 134, 163, 245, 265, 313, 336, 367, 374, 384, 481, 672, 693, 789], "highest_polar_longitudinal_frequency_cm-1": 933}, "measured": ["Measured on Gd2Ti2O7 (Fd-3m): refractive index 2.34 (film, approximate)."], "ground_state": {"method": "r²SCAN", "program": "dft", "energy_above_hull_meV_per_atom": 44, "magnetic_order": "antiferromagnetic"}, "notes_on_the_results": {"notes": ["Of the 10.2 that the ions add to the mean permittivity, 2.39 comes from the vibration at 93 cm⁻¹ (kinetic energy 65% O and 31% Ti), 1.81 from that at 214 cm⁻¹ (61% O and 32% Gd) and 0.95 from that at 626 cm⁻¹ (59% O and 41% Ti). The polar vibrations' mean frequency, weighted by what each adds and taken over inverse squares, is 161 cm⁻¹.", "The lowest optical vibration's kinetic energy is 65% O and 31% Ti, and the highest one's 98% O.", "The structure's symmetry forbids piezoelectricity.", "For comparison, the crystal was relaxed again and calculated wholly in PBEsol. Its volume there is 1.6% smaller. That gives a mean electronic permittivity of 4.40 and a static one of 16.2, with the lowest vibration at 94 cm⁻¹. That relaxation, and any run in PBEsol with phonons or Berry phases, count in this record's times, but not in its values.", "The remaining notes are on the crystal's structure and ground state.", "The crystal lies 44 meV per atom above another structure of this formula, one from the Materials Project in space group Fd-3m."]}, "run_times": {"this_property": ["r²SCAN finite-difference Γ-point phonons with their ground state (11 atoms, 60 k-points, spin-polarised): 6.0 min on 16 vCPUs (AMD EPYC).", "r²SCAN single point with Berry-phase polarisation, 20 runs (11 atoms, 80 k-points, spin-polarised): 69 s to 1.8 min each on 4 vCPUs (AMD EPYC), summing to 31 min.", "HSE06 single point (11 atoms, 16 k-points, spin-polarised): 23 s on 16 vCPUs (AMD EPYC).", "HSE06 DFPT permittivity and Born charges with their ground state (11 atoms, 16 k-points, spin-polarised): 6.5 min on 16 vCPUs (AMD EPYC).", "PBEsol single point, 2 runs (11 atoms, spin-polarised): 14 s (60 k-points) and 39 s (240 k-points) on 4 vCPUs (AMD EPYC).", "PBEsol relaxation (11 atoms, 60 k-points, spin-polarised, 6 steps): 22 s on 4 vCPUs (AMD EPYC).", "PBEsol single point with band energies, 2 runs (11 atoms, 240 k-points, spin-polarised): 16 s (bands at 21 k-points) and 24 s (bands at 130 k-points) on 16 vCPUs (AMD EPYC).", "PBEsol DFPT Γ-point phonons, permittivity and Born charges with their ground state (11 atoms, 60 k-points, spin-polarised): 5.0 min on 16 vCPUs (AMD EPYC).", "Together these used 7.1 vCPU-hours."]}}